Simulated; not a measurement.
{"formula": "Rb2BiScTe4", "space_group": "P2/m", "property": "Bader charges", "method": {"name": "r²SCAN+rVV10, with Bader's analysis of the density", "program": "our DFT code", "known_error": "In our tests on over 100 crystals, our DFT code's and VASP's mean charges of an element differed by 0.01 e in the median, and by about 0.3 e at most, in perchlorates, where our DFT code's match a calculation with all the electrons."}, "notes": ["Sites are numbered by element in the order of the structure's list, and are given only where an element's atoms differ by 0.05 e or more.", "A Bader charge is not an oxidation state: in a salt it's usually smaller, and in an alloy it also counts how the atoms share the space.", "Our own script averages the atoms' charges, and gives any maximum of the density on a bond between two like atoms of a non-metal or metalloid to those atoms.", "The values leave out spin–orbit coupling.", "The remaining notes are on the crystal's structure and ground state.", "Without spin–orbit coupling, the gap in r²SCAN+rVV10 of a compound of Pb, Bi or Po can be far wider than the real one, as it is in PbTe and Bi₂Te₃.", "With spin–orbit coupling a gap in r²SCAN+rVV10 is usually too narrow, so it needn't be nearer the real one than the gap without."], "values": {"mean_charges_e": {"Rb": 0.77, "Bi": 0.89, "Sc": 1.73, "Te": -1.04}, "charges_of_unlike_sites_e": {"Te1": -0.97, "Te2": -1.11}, "mean_basin_volumes_Å3": {"Rb": 29.9, "Bi": 26.2, "Sc": 12.4, "Te": 47.5}}, "structure": {"cell": {"a": 7.75, "b": 4.424, "c": 8.776, "beta": 106.65}, "sites": [["Rb", "1a", 0, 0, 0], ["Rb", "1e", 0.5, 0.5, 0], ["Bi", "1f", 0, 0.5, 0.5], ["Sc", "1g", 0.5, 0, 0.5], ["Te", "2m", 0.2492, 0, 0.7001], ["Te", "2n", 0.2825, 0.5, 0.3065]], "relaxed_in": "r²SCAN+rVV10", "starting_structure": "a calculated one from the Alexandria database"}, "ground_state": {"method": "r²SCAN+rVV10", "program": "our DFT code", "energy_above_hull_meV_per_atom": 7, "magnetic_order": "none"}, "run_times": {"this_property": ["Our DFT code, r²SCAN+rVV10 single point with Bader charges (8 atoms, 140 k-points): 17 s on 4 vCPUs (AMD EPYC)."]}}